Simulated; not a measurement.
{"defect": "C in place of Si (an antisite)", "place": "0.8 Å into the 4H-SiC from interface 1, the Si face, (0001), of 4H-SiC under SiO₂", "stack": "SiO₂ on the polar faces of 4H-SiC (model 3)", "series": ["C on the Si site of 4H-SiC in a stack of SiO₂ on the polar faces of 4H-SiC (model 3), by its depth at interface 1, the Si face, (0001), of 4H-SiC under SiO₂"], "model": "The clean cell has 280 atoms and is 11.1 × 11.1 Å in the plane. It repeats 15 Å of 4H-SiC and 12 Å of amorphous SiO₂, with no vacuum. In the plane the 4H-SiC has r²SCAN's lattice constant (a = 3.078 Å). The film is one small, fully bonded network of about 2.2 g/cm³, which stands in for the glass. Interface 1 has 11 Si–O bonds to the film, with one C adatom on a hollow between three Si (the H3 site). Interface 2 has six C–Si and three C–O bonds to the film. The cell is one of 48 networks that were annealed by switching bonds under a model of springs, with eight H atoms on chosen sorts of site. The learned potential PET-MAD relaxed the lowest, and r²SCAN chose among eight for a low energy, a clean gap, a small field in the channel and a usual density. The cell was aged until 47 anneals and pushes with PET-MAD proposed nothing that r²SCAN put 0.01 eV lower. r²SCAN then relaxed its atoms and its period. A real interface has many local structures, and this is only one.", "method": "Plane-wave PAW DFT in our DFT code, with waves that fade out about a cutoff of 510 eV and end at 561, the one k-point (¼, ¼, ¼) and 0.01 eV of Gaussian smearing. The meta-GGA r²SCAN and the screened hybrid HSE06 each relaxed all the atoms, at a fixed lattice. The learned potential PET-MAD, which knows no charge, relaxed 54 starts near this site and proposed 13 forms. Rough neutral single points, and then the relaxed states' orbitals, suggested which charges could be stable with the Fermi level between about -1.6 and 4.7 eV on HSE06's scale below. No charge past ±4 was tried, nor past ±2 in a cell that differs from the clean one only by an O atom or an added H. r²SCAN relaxed the likeliest forms, and some that were built by rule, with the charge +4, +3, +2, +1, 0, −1 or −2. In each charge that it held, it also relaxed any new form among the lowest two that another learned potential found from those forms and 32 or more distortions. That search had two rounds, whose starts and forms are counted together, repeats included. The second had more and other distortions, and handed up to twice as many forms to r²SCAN. HSE06 relaxed the lowest of them and further starts, with the charge +2, +1, 0, −1 or −2. Each charge's lowest state was then solved again, in every functional, with a free spin and a search for lower electronic states. A charge counts only if it stays at the defect. Its periodic images are removed by this study's own solution of Komsa and Pasquarello's model, with a Gaussian charge and a fitted dipole between layers of calculated permittivity, lined up at the far atoms. As a check, HSE06 relaxed each state again in a cell of twice the area, without that search. A layer's band edges are calculated apart, in the same functional on a k-mesh, and lined up by the potential at its inner atoms. They are the bulk material's, and lack a thin layer's confinement, though a monolayer's are those of the lone sheet. A crystal's have r²SCAN's shift from spin–orbit coupling, which nothing else has, and a glass's lie in the tails of its bands. No energy has vibrations or temperature.", "known_errors": "Against 10 measured levels of dangling bonds at Si and SiC under SiO₂, HSE06 was 0.58 eV off on average (28% of the gap). That failed our check, as it did no better between like cases than predicting no change. On Si its +1/0 levels were on average 0.31 eV too low (28%), and its 0/−1 levels 0.13 eV too high (12%). On SiC those of a C adatom over a second-layer C, which may not be the measured centre, were 2.01 eV too high (62%). On the hollow site, which was tried afterwards, its +1/0 level was 0.43 eV too low (13%), and its 0/−1 level 0.92 eV too high (28%). Against 46 measured levels of main-group defects in bulk crystals, placed in the middle of such stacks' channels, HSE06 gave a value for 43, and was 0.13 eV off on average (7% of the gap). That missed our marks, but beat predicting no change between like cases. Against 24 measured levels of transition metals placed likewise, HSE06 was 0.18 eV off on average (13% of the gap). That passed our check. Against 9 measured levels in insulators, which are less surely assigned, HSE06 gave a value for 7, and was 0.54 eV off on average (8% of the insulator's calculated gap), mostly too low. That missed our marks, but beat predicting no change between like cases. Against 36 measured valence offsets at insulators, HSE06 was 0.73 eV off on average (36% of their size), mostly too low. That missed our marks, but beat predicting no change between like cases. HSE06's isotropic hyperfine couplings were a median of 22% from 9 measured ones. That missed our marks, but beat predicting no change between like cases. This stack's HSE06 barrier for holes from 4H-SiC into amorphous SiO₂, at its (0001) face, is 0.30 eV (11%) under the median of 4 laboratories' measurements, which span 1.1 eV. This stack's HSE06 barrier for electrons from the valence edge of 4H-SiC into amorphous SiO₂, at its (0001) face, is 1.05 eV (18%) under one laboratory's measurement. A 4×4 k-mesh moved r²SCAN's formation energies of seven defects by up to 0.03 eV (about 1%) in a stack on Si that is 12 Å wide, and a Si vacancy's by 0.18 eV (about 5%) in one of 11 Å. The search for forms had one round unless the method says two, and it can miss a lower one, above all in a glass. After one round, a harder search put some charge over 0.1 eV lower in r²SCAN in 18 of 70 random defects, by 0.55 eV on average (19% of those formation energies) and up to 1.3. After two, a third round did so in 8 of 50 others, by 0.47 eV on average (23% of those formation energies) and up to 1.0. A state with fewer than two unpaired electrons had our DFT code's light search for lower electronic states, and its standard one lowered none of 180 such states. In 139 defects, VASP's r²SCAN levels on the same structures differed by 0.02 eV on average (0.8% of the first layer's HSE06 gap).", "notes": ["In HSE06's charge +2 the defect's rebonding has left Si194 short of a bond, about 5 Å away and 2.4 Å into the amorphous SiO₂ from interface 1, the Si face, (0001), of 4H-SiC under SiO₂. A carrier on such an atom counts as staying at the defect, but the place given and the model of the images don't follow it there. ", "At a level outside the gap of 4H-SiC, one of the two charges would in time give its carrier to those bands. It stays at the defect here, since this thin cell's gap is wider or its own atoms hold it."], "conventions": "Edges, levels and orbitals count from each functional's own valence edge of 4H-SiC, where that layer comes nearest to the defect. A formation energy has the Fermi level there, and exchanges atoms with graphite and Si. A solid element has its r²SCAN structure, a dense k-mesh, and no spin unless it's Cr, Mn, Fe, Co or Ni. Atoms keep their numbers in the clean stack. The near atoms' places count from the defect's centre, with z across the layers. Each is at its periodic image nearest that, so a bond may cross the cell's edge. An IAO charge is an atom's charge in our DFT code's intrinsic atomic orbitals. A distortion includes any shift of whole layers against each other, which so small a cell can exaggerate.", "the_site_in_the_clean_stack_in_HSE06": {"atoms": [{"atom": "Si168", "bonds_angstrom": ["O 1.689", "C 1.880", "C 1.900", "C 1.923"], "bond_angles_degrees": [99.7, 105.4, 106.8, 110.5, 114.5, 120.2], "iao_charge": 1.26}]}, "band_edges_eV": {"HSE06": {"4H-SiC": {"valence": 0.0, "conduction": 3.13}, "amorphous SiO₂": {"valence": -2.52, "conduction": 4.96}}, "HISS": {"4H-SiC": {"valence": 0.0, "conduction": 3.67}, "amorphous SiO₂": {"valence": -2.88, "conduction": 5.66}}, "TASK": {"4H-SiC": {"valence": 0.0, "conduction": 2.96}, "amorphous SiO₂": {"valence": -2.3, "conduction": 6.19}}, "r²SCAN": {"4H-SiC": {"valence": 0.0, "conduction": 2.6}, "amorphous SiO₂": {"valence": -2.07, "conduction": 4.29}}, "G₀W₀ from HSE06, in the bulk crystal, on HSE06's scale, with no like correction to the defect's levels": {"known_error": "G₀W₀'s edges aren't shown to be better than the hybrids'. It has no vertex terms or vibrations, its gap of Si is 1.41 eV, or 26% over the 1.12 measured at room temperature, and a start from r²SCAN made seven crystals' gaps 6 to 15% narrower.", "4H-SiC": {"valence": -0.68, "conduction": 3.01}}}, "lowest held charges as the Fermi level rises through the gap of 4H-SiC": {"HSE06": ["+2", "0", "−1", "−2"], "HISS": ["+2", "0", "−1", "−2"], "TASK": ["0", "−1", "−2"], "r²SCAN": ["0", "−1"]}, "charge_transition_levels": [{"charges": "+2/+1", "eV": {"HSE06": 0.31, "HISS": 0.56, "TASK": -0.3, "r²SCAN": -0.33}, "against 4H-SiC": {"in the gap": ["HSE06", "HISS"], "under the valence edge": ["TASK", "r²SCAN"]}, "in_HSE06": {"both_charges_can_be_the_lowest": false, "mass_weighted_distortion_angstrom_root_u": 11.7, "note": "The two charges differ in their bonds, so the distortion and any relaxation energy include that rebonding, which may have a barrier.", "from the edges of 4H-SiC, eV": {"over_valence": 0.31, "under_conduction": 2.82}, "from the edges of amorphous SiO₂, eV": {"over_valence": 2.83, "under_conduction": 4.64}, "at the fixed atoms of charge +2": {"vertical_level_eV": 1.58, "relaxation_energy_eV": 1.27}, "eV in a cell of twice the area": 0.23}}, {"charges": "+2/0", "eV": {"HSE06": 0.11, "HISS": 0.42, "TASK": -0.27, "r²SCAN": -0.31}, "against 4H-SiC": {"in the gap": ["HSE06", "HISS"], "under the valence edge": ["TASK", "r²SCAN"]}, "in_HSE06": {"both_charges_can_be_the_lowest": true, "mass_weighted_distortion_angstrom_root_u": 13.9, "note": "The two charges differ in their bonds, so the distortion and any relaxation energy include that rebonding, which may have a barrier.", "from the edges of 4H-SiC, eV": {"over_valence": 0.11, "under_conduction": 3.02}, "from the edges of amorphous SiO₂, eV": {"over_valence": 2.63, "under_conduction": 4.84}, "eV in a cell of twice the area": 0.08}}, {"charges": "+1/0", "eV": {"HSE06": -0.08, "HISS": 0.29, "TASK": -0.23, "r²SCAN": -0.3}, "against 4H-SiC": {"under the valence edge": ["HSE06", "TASK", "r²SCAN"], "in the gap": ["HISS"]}, "in_HSE06": {"both_charges_can_be_the_lowest": false, "mass_weighted_distortion_angstrom_root_u": 5.4, "note": "The two charges differ in their bonds, so the distortion and any relaxation energy include that rebonding, which may have a barrier.", "from the edges of 4H-SiC, eV": {"over_valence": -0.08, "under_conduction": 3.22}, "from the edges of amorphous SiO₂, eV": {"over_valence": 2.43, "under_conduction": 5.04}, "at the fixed atoms of charge +1": {"vertical_level_eV": 1.47, "relaxation_energy_eV": 1.56}, "eV in a cell of twice the area": -0.06}}, {"charges": "0/−1", "eV": {"HSE06": 2.38, "HISS": 2.85, "TASK": 1.54, "r²SCAN": 1.82}, "against 4H-SiC": {"in the gap": ["HSE06", "HISS", "TASK", "r²SCAN"]}, "in_HSE06": {"both_charges_can_be_the_lowest": true, "mass_weighted_distortion_angstrom_root_u": 12.0, "note": "The two charges differ in their bonds, so the distortion and any relaxation energy include that rebonding, which may have a barrier.", "from the edges of 4H-SiC, eV": {"over_valence": 2.38, "under_conduction": 0.75}, "from the edges of amorphous SiO₂, eV": {"over_valence": 4.9, "under_conduction": 2.57}, "at the fixed atoms of charge −1": {"vertical_level_eV": 1.25, "relaxation_energy_eV": 1.14}, "eV in a cell of twice the area": 2.5}}, {"charges": "−1/−2", "eV": {"HSE06": 3.01, "HISS": 3.55, "TASK": 2.74, "r²SCAN": 2.65}, "against 4H-SiC": {"in the gap": ["HSE06", "HISS", "TASK"], "over the conduction edge": ["r²SCAN"]}, "in_HSE06": {"both_charges_can_be_the_lowest": true, "mass_weighted_distortion_angstrom_root_u": 1.2, "from the edges of 4H-SiC, eV": {"over_valence": 3.01, "under_conduction": 0.12}, "from the edges of amorphous SiO₂, eV": {"over_valence": 5.53, "under_conduction": 1.95}, "at the fixed atoms of charge −1": {"vertical_level_eV": 3.48, "relaxation_energy_eV": 0.47}, "at the fixed atoms of charge −2": {"vertical_level_eV": 2.28, "relaxation_energy_eV": 0.73}, "eV in a cell of twice the area": 3.06}}], "U = E(q+1) + E(q−1) − 2E(q), in eV, by q": {"+1": {"HSE06": -0.4, "HISS": -0.26, "TASK": 0.06, "r²SCAN": 0.03}, "0": {"HSE06": 2.47, "HISS": 2.55, "TASK": 1.77, "r²SCAN": 2.12}, "−1": {"HSE06": 0.63, "HISS": 0.7, "TASK": 1.2, "r²SCAN": 0.83}}, "charge_states": [{"charge": "+2", "formation_energy_eV": {"HSE06": 5.05, "HISS": 4.84, "r²SCAN": 5.99}, "in_HSE06": {"net_spin_moment_mu_B": 0, "atoms": [{"atom": "C281", "bonds_angstrom": {"O253": 1.331, "C154": 1.473, "C155": 1.475}, "bond_angles_degrees": [112.6, 116.0, 131.4], "iao_charge": 0.41}, {"atom": "Si194", "bonds_angstrom": {"O261": 1.536, "O265": 1.558, "O248": 1.559}, "bond_angles_degrees": [111.5, 117.7, 130.1], "iao_charge": 1.91, "iao_charge_in_the_clean_stack": 1.81}, {"atom": "O253", "bonds_angstrom": {"C281": 1.331, "C152": 1.505}, "bond_angles_degrees": [115.2], "iao_charge": -0.36, "iao_charge_in_the_clean_stack": -0.9}], "new_bonds_angstrom": {"C152–O253": 1.51, "C154–C281": 1.47, "C155–C281": 1.47, "O253–C281": 1.33}, "broken_bonds_angstrom": {"Si194–O253": 3.6}, "largest_move_of_a_host_atom_angstrom": {"within 5 Å": 1.43, "beyond": 0.74}, "localised_orbitals": [{"eV": 1.4, "spin": "both", "filling": 0.0, "share_on_the_near_atoms": 0.82, "largest_shares": {"C281": 0.37, "C155": 0.07, "C154": 0.06}}], "included_correction_for_periodic_images_eV": 0.42, "near_atoms_angstrom": {"C281": [0.49, 0.18, -0.19], "O253": [-0.64, -0.21, 0.4], "C154": [1.42, -0.93, -0.43], "C155": [0.58, 1.62, -0.51], "C152": [-1.81, -0.42, -0.53], "Si167": [0.87, -2.75, 0.12], "Si137": [-1.63, -0.39, -2.46], "Si171": [-0.74, 2.96, 0.18], "Si139": [1.4, -1.1, -2.49], "Si166": [-2.22, -2.17, -0.04], "Si140": [0.53, 1.79, -2.5], "Si178": [-3.05, 0.86, 0.04], "Si173": [2.32, 2.25, -0.05], "Si170": [3.32, -0.54, -0.02], "C151": [-0.82, -3.31, -0.53], "O261": [-2.39, -2.05, 1.6], "Si194": [-2.27, -1.91, 3.12], "O265": [-1.21, -2.9, 3.7], "O248": [-3.02, -0.73, 3.81]}}, "change of HSE06's formation energy in a cell of twice the area, eV": 0.03, "higher_forms_without_the_electronic_search": {"HSE06": [{"eV_higher": 0.08, "net_spin_moment_mu_B": 0, "new_bonds_angstrom": {"C152–O253": 1.4, "C152–C281": 1.51, "C154–C281": 1.48, "C155–C281": 1.53, "Si178–O253": 1.62}, "broken_bonds_angstrom": {"C152–Si178": 2.7, "Si194–O253": 3.37}}], "r²SCAN": [{"eV_higher": 0.06, "net_spin_moment_mu_B": 0, "new_bonds_angstrom": {"C152–O253": 1.41, "C152–C281": 1.51, "C154–C281": 1.48, "C155–C281": 1.54, "Si178–O253": 1.63}, "broken_bonds_angstrom": {"C152–Si178": 2.7, "Si194–O253": 3.37}}, {"eV_higher": 0.11, "net_spin_moment_mu_B": 0, "new_bonds_angstrom": {"C152–C281": 1.48, "C154–O253": 1.53, "C155–C281": 1.48, "O253–C281": 1.33}, "broken_bonds_angstrom": {"Si194–O253": 4.08}}, {"eV_higher": 0.2, "net_spin_moment_mu_B": 0, "new_bonds_angstrom": {"C152–C281": 1.51, "C154–C281": 1.53, "O253–C281": 1.35}}, {"eV_higher": 0.34, "net_spin_moment_mu_B": 0, "new_bonds_angstrom": {"C152–C281": 1.48, "C155–C281": 1.55, "O253–C281": 1.35}}]}}, {"charge": "+1", "formation_energy_eV": {"HSE06": 5.36, "HISS": 5.39, "r²SCAN": 5.66}, "in_HSE06": {"net_spin_moment_mu_B": 1, "atoms": [{"atom": "C281", "bonds_angstrom": {"O253": 1.335, "C152": 1.5, "C154": 1.521}, "bond_angles_degrees": [114.1, 116.2, 127.8], "iao_charge": 0.39}, {"atom": "C155", "bonds_angstrom": {"Si173": 1.835, "Si171": 1.848, "Si140": 1.87}, "bond_angles_degrees": [110.8, 116.6, 116.6], "iao_charge": -0.86, "iao_charge_in_the_clean_stack": -1.07}], "new_bonds_angstrom": {"C152–C281": 1.5, "C154–C281": 1.52, "O253–C281": 1.34}, "largest_move_of_a_host_atom_angstrom": {"within 5 Å": 0.41, "beyond": 0.11}, "hirshfeld_spins": {"C155": 0.57}, "hyperfine_couplings_MHz": [{"atom": "C155", "isotope": "C-13", "isotropic": 89.7, "principal_values": [27.1, 27.3, 214.8]}, {"atom": "Si171", "isotope": "Si-29", "isotropic": 34.8, "principal_values": [32.0, 35.1, 37.4]}, {"atom": "Si173", "isotope": "Si-29", "isotropic": 34.3, "principal_values": [31.6, 34.9, 36.4]}, {"atom": "Si140", "isotope": "Si-29", "isotropic": 31.5, "principal_values": [30.4, 31.3, 32.7]}], "localised_orbitals": [{"eV": 1.3, "spin": "down", "filling": 0.0, "share_on_the_near_atoms": 0.74, "largest_shares": {"C155": 0.37, "C281": 0.12}}, {"eV": 2.09, "spin": "up", "filling": 0.0, "share_on_the_near_atoms": 0.8, "largest_shares": {"C281": 0.36, "O253": 0.09}}, {"eV": 2.34, "spin": "down", "filling": 0.0, "share_on_the_near_atoms": 0.72, "largest_shares": {"C281": 0.25, "C155": 0.18, "O253": 0.06}}], "included_correction_for_periodic_images_eV": 0.12, "near_atoms_angstrom": {"C281": [-0.16, -0.58, 0.18], "C154": [1.16, -1.06, -0.4], "C152": [-1.48, -0.44, -0.52], "O253": [-0.24, -0.57, 1.51], "C155": [0.57, 2.03, -0.62], "Si137": [-1.59, -0.41, -2.47], "Si139": [1.33, -1.11, -2.43], "Si178": [-2.89, 0.83, 0.05], "Si167": [0.94, -2.93, 0.03], "Si166": [-2.18, -2.19, -0.04], "Si140": [0.51, 1.83, -2.48], "Si171": [-0.71, 3.12, 0.14], "Si173": [2.29, 2.26, -0.04], "Si194": [-1.37, -1.36, 2.59], "Si170": [3.24, -0.57, 0.07], "C151": [-0.8, -3.36, -0.56], "O261": [-2.37, -2.08, 1.57]}}, "change of HSE06's formation energy in a cell of twice the area, eV": -0.06, "higher_forms_without_the_electronic_search": {"r²SCAN": [{"eV_higher": 0.23, "net_spin_moment_mu_B": 1, "new_bonds_angstrom": {"C152–C281": 1.48, "C155–C281": 1.55, "O253–C281": 1.35}}, {"eV_higher": 0.59, "net_spin_moment_mu_B": 1, "new_bonds_angstrom": {"C154–C281": 1.5, "C155–C281": 1.54, "O253–C281": 1.36}}, {"eV_higher": 1.08, "net_spin_moment_mu_B": 1, "new_bonds_angstrom": {"C152–O253": 1.51, "C154–C281": 1.51, "C155–C281": 1.53, "O253–C281": 1.37}, "broken_bonds_angstrom": {"Si194–O253": 3.56}}]}}, {"charge": "0", "formation_energy_eV": {"HSE06": 5.28, "HISS": 5.69, "r²SCAN": 5.36}, "in_HSE06": {"net_spin_moment_mu_B": 0, "atoms": [{"atom": "C281", "bonds_angstrom": {"O253": 1.47, "C152": 1.635, "C154": 1.667, "C155": 1.699}, "bond_angles_degrees": [103.4, 107.4, 107.4, 109.5, 112.2, 117.1], "iao_charge": 0.28}], "new_bonds_angstrom": {"C152–C281": 1.64, "C154–C281": 1.67, "C155–C281": 1.7, "O253–C281": 1.47}, "largest_move_of_a_host_atom_angstrom": {"within 5 Å": 0.52, "beyond": 0.16}, "included_correction_for_periodic_images_eV": 0.0, "near_atoms_angstrom": {"C281": [0.0, 0.0, 0.0], "O253": [-0.17, -0.13, 1.45], "C152": [-1.49, -0.34, -0.59], "C154": [1.25, -1.01, -0.45], "C155": [0.44, 1.58, -0.45], "Si194": [-1.13, -1.08, 2.46], "Si166": [-2.09, -2.07, -0.05], "Si137": [-1.61, -0.39, -2.48], "Si167": [0.96, -2.84, 0.0], "Si139": [1.35, -1.11, -2.43], "Si140": [0.48, 1.76, -2.41], "Si178": [-2.91, 0.84, 0.0], "Si173": [2.21, 2.16, -0.02], "Si171": [-0.7, 3.04, 0.14], "Si170": [3.21, -0.57, 0.02], "O261": [-2.19, -1.9, 1.56], "C151": [-0.78, -3.32, -0.57]}}, "change of HSE06's formation energy in a cell of twice the area, eV": -0.04, "higher_forms_without_the_electronic_search": {"r²SCAN": [{"eV_higher": 0.29, "net_spin_moment_mu_B": 0, "new_bonds_angstrom": {"C152–C281": 1.56, "C154–C281": 1.55, "C155–C281": 1.55}}, {"eV_higher": 0.54, "net_spin_moment_mu_B": 0, "new_bonds_angstrom": {"Si140–C281": 2.0, "C152–C155": 1.55, "C154–C155": 1.53, "C155–C281": 1.53, "Si171–C281": 1.99, "Si173–C281": 1.95, "Si191–O253": 1.99}, "broken_bonds_angstrom": {"Si140–C155": 2.75, "C155–Si171": 3.07, "C155–Si173": 3.03}}, {"eV_higher": 0.75, "net_spin_moment_mu_B": 0, "new_bonds_angstrom": {"C152–C281": 1.53, "C154–C281": 1.55, "C155–C281": 1.53, "Si166–O253": 1.78}}]}}, {"charge": "−1", "formation_energy_eV": {"HSE06": 7.66, "HISS": 8.54, "r²SCAN": 7.19}, "in_HSE06": {"net_spin_moment_mu_B": 1, "atoms": [{"atom": "C281", "bonds_angstrom": {"C155": 1.574, "Si173": 1.915, "Si140": 1.929, "Si171": 1.952}, "bond_angles_degrees": [100.8, 102.1, 105.2, 107.7, 118.9, 120.0], "iao_charge": -0.77}, {"atom": "C155", "bonds_angstrom": {"C154": 1.573, "C281": 1.574, "C152": 1.593}, "bond_angles_degrees": [118.1, 118.3, 121.8], "iao_charge": 0.0, "iao_charge_in_the_clean_stack": -1.07}, {"atom": "Si140", "bonds_angstrom": {"C123": 1.873, "C127": 1.884, "C128": 1.892, "C281": 1.929}, "bond_angles_degrees": [107.3, 108.1, 108.5, 108.6, 109.7, 114.5], "iao_charge": 1.05, "iao_charge_in_the_clean_stack": 1.05}, {"atom": "Si171", "bonds_angstrom": {"O264": 1.652, "C153": 1.882, "C156": 1.922, "C281": 1.952}, "bond_angles_degrees": [105.1, 106.0, 106.8, 112.4, 113.2, 113.5], "iao_charge": 1.26, "iao_charge_in_the_clean_stack": 1.27}, {"atom": "Si173", "bonds_angstrom": {"O254": 1.634, "C158": 1.835, "C161": 1.913, "C281": 1.915}, "bond_angles_degrees": [103.8, 106.8, 109.5, 111.2, 112.1, 113.0], "iao_charge": 1.27, "iao_charge_in_the_clean_stack": 1.29}], "new_bonds_angstrom": {"Si140–C281": 1.93, "C152–C155": 1.59, "C154–C155": 1.57, "C155–C281": 1.57, "Si171–C281": 1.95, "Si173–C281": 1.92, "Si191–O253": 1.88}, "broken_bonds_angstrom": {"Si140–C155": 2.71, "C155–Si171": 3.06, "C155–Si173": 3.01}, "largest_move_of_a_host_atom_angstrom": {"within 5 Å": 1.73, "beyond": 0.86}, "hirshfeld_spins": {"C155": 0.49}, "hyperfine_couplings_MHz": [{"atom": "C155", "isotope": "C-13", "isotropic": 121.1, "principal_values": [56.0, 56.1, 251.2]}, {"atom": "Si139", "isotope": "Si-29", "isotropic": -70.6, "principal_values": [-78.5, -67.5, -65.7]}, {"atom": "Si137", "isotope": "Si-29", "isotropic": -67.4, "principal_values": [-75.5, -64.0, -62.8]}, {"atom": "Si140", "isotope": "Si-29", "isotropic": -66.0, "principal_values": [-74.5, -62.4, -61.0]}], "localised_orbitals": [{"eV": 1.45, "spin": "up", "filling": 1.0, "share_on_the_near_atoms": 0.73, "largest_shares": {"C155": 0.39, "C154": 0.06, "C281": 0.06, "C152": 0.06}}, {"eV": 3.39, "spin": "down", "filling": 0.0, "share_on_the_near_atoms": 0.56, "largest_shares": {"C155": 0.27, "Si170": 0.07, "C154": 0.04}}], "included_correction_for_periodic_images_eV": 0.03, "near_atoms_angstrom": {"C155": [0.08, 0.08, -0.38], "C152": [-1.45, -0.34, -0.51], "C154": [1.24, -0.98, -0.47], "C281": [0.45, 1.6, -0.52], "O253": [-1.23, -0.11, 2.62], "Si167": [0.87, -2.78, 0.09], "Si137": [-1.62, -0.39, -2.44], "Si166": [-2.09, -2.09, 0.02], "Si139": [1.36, -1.12, -2.42], "Si178": [-2.88, 0.85, 0.08], "Si140": [0.49, 1.79, -2.44], "Si171": [-0.75, 2.97, 0.18], "Si173": [2.21, 2.18, -0.04], "Si170": [3.21, -0.56, 0.02], "C151": [-0.8, -3.34, -0.56], "O254": [2.42, 1.99, 1.57], "C123": [-1.22, 1.33, -3.08], "C153": [-2.45, 2.57, -0.5], "O261": [-2.36, -2.24, 1.6], "O264": [-0.7, 3.06, 1.83], "C127": [1.76, 0.58, -3.12], "C158": [3.49, 1.09, -0.77], "Si194": [-1.89, -1.51, 2.97], "C128": [0.91, 3.52, -3.06], "C156": [-0.31, 4.74, -0.42], "C161": [2.61, 3.96, -0.61]}}, "change of HSE06's formation energy in a cell of twice the area, eV": 0.08, "higher_forms_without_the_electronic_search": {"HSE06": [{"eV_higher": 0.09, "net_spin_moment_mu_B": 1, "new_bonds_angstrom": {"C152–C281": 1.59, "C154–C281": 1.57, "C155–C281": 1.57}}], "r²SCAN": [{"eV_higher": 1.17, "net_spin_moment_mu_B": 1, "new_bonds_angstrom": {"C152–C281": 1.62, "C154–C281": 1.62, "C155–C281": 1.73, "O253–C281": 1.53}}, {"eV_higher": 1.25, "net_spin_moment_mu_B": 1, "new_bonds_angstrom": {"C152–C281": 1.55, "C154–C281": 1.57, "O253–C281": 1.43}}, {"eV_higher": 1.64, "net_spin_moment_mu_B": 1, "new_bonds_angstrom": {"C152–C281": 1.52, "C155–C281": 1.58, "O253–C281": 1.45}}, {"eV_higher": 1.97, "net_spin_moment_mu_B": 1, "new_bonds_angstrom": {"C154–C281": 1.53, "C155–C281": 1.59, "O253–C281": 1.45}}]}}, {"charge": "−2", "formation_energy_eV": {"HSE06": 10.67, "HISS": 12.08, "r²SCAN": 9.84}, "in_HSE06": {"net_spin_moment_mu_B": 0, "atoms": [{"atom": "C281", "bonds_angstrom": {"C155": 1.602, "Si140": 1.887, "Si173": 1.889, "Si171": 1.923}, "bond_angles_degrees": [90.0, 103.3, 106.1, 109.3, 120.5, 123.6], "iao_charge": -0.79}, {"atom": "Si140", "bonds_angstrom": {"C123": 1.874, "C127": 1.882, "C281": 1.887, "C128": 1.937}, "bond_angles_degrees": [106.2, 106.4, 109.6, 110.6, 110.7, 113.3], "iao_charge": 1.07, "iao_charge_in_the_clean_stack": 1.05}, {"atom": "C155", "bonds_angstrom": {"C154": 1.601, "C281": 1.602, "C152": 1.624}, "bond_angles_degrees": [117.9, 118.1, 122.2], "iao_charge": -0.26, "iao_charge_in_the_clean_stack": -1.07}, {"atom": "Si171", "bonds_angstrom": {"O264": 1.664, "C153": 1.889, "C281": 1.923, "C156": 1.925}, "bond_angles_degrees": [104.9, 106.5, 106.5, 112.2, 112.9, 113.7], "iao_charge": 1.25, "iao_charge_in_the_clean_stack": 1.27}, {"atom": "Si173", "bonds_angstrom": {"O254": 1.643, "C158": 1.84, "C281": 1.889, "C161": 1.917}, "bond_angles_degrees": [102.9, 106.6, 110.7, 111.5, 111.9, 112.8], "iao_charge": 1.26, "iao_charge_in_the_clean_stack": 1.29}], "new_bonds_angstrom": {"Si140–C281": 1.89, "C152–C155": 1.62, "C154–C155": 1.6, "C155–C281": 1.6, "Si171–C281": 1.92, "Si173–C281": 1.89, "Si191–O253": 1.86}, "broken_bonds_angstrom": {"Si140–C155": 2.48, "C155–Si171": 3.11, "C155–Si173": 3.03}, "largest_move_of_a_host_atom_angstrom": {"within 5 Å": 1.74, "beyond": 0.87}, "localised_orbitals": [{"eV": 2.4, "spin": "both", "filling": 1.0, "share_on_the_near_atoms": 0.69, "largest_shares": {"C155": 0.34, "C154": 0.06}}], "included_correction_for_periodic_images_eV": 0.31, "near_atoms_angstrom": {"C155": [0.09, 0.08, -0.62], "C152": [-1.47, -0.34, -0.52], "C154": [1.28, -0.99, -0.46], "C281": [0.46, 1.64, -0.53], "Si137": [-1.58, -0.38, -2.41], "Si167": [0.89, -2.76, 0.09], "Si139": [1.31, -1.06, -2.37], "O253": [-1.23, -0.12, 2.65], "Si166": [-2.09, -2.07, 0.01], "Si178": [-2.88, 0.84, 0.08], "Si140": [0.48, 1.75, -2.41], "Si171": [-0.73, 2.97, 0.18], "Si173": [2.2, 2.18, -0.04], "Si170": [3.2, -0.58, 0.03], "C151": [-0.79, -3.33, -0.55], "O254": [2.44, 2.0, 1.58], "C123": [-1.22, 1.34, -3.08], "C153": [-2.45, 2.57, -0.5], "O261": [-2.34, -2.26, 1.6], "O264": [-0.72, 3.06, 1.84], "C127": [1.78, 0.59, -3.13], "C158": [3.49, 1.09, -0.77], "Si194": [-1.9, -1.52, 2.97], "C128": [0.9, 3.52, -3.07], "C156": [-0.31, 4.75, -0.42], "C161": [2.61, 3.97, -0.61]}}, "change of HSE06's formation energy in a cell of twice the area, eV": 0.14, "higher_forms_without_the_electronic_search": {"HSE06": [{"eV_higher": 0.19, "net_spin_moment_mu_B": 0, "new_bonds_angstrom": {"C152–C281": 1.62, "C154–C281": 1.6, "C155–C281": 1.6}}], "r²SCAN": [{"eV_higher": 0.12, "net_spin_moment_mu_B": 0, "new_bonds_angstrom": {"C152–C281": 1.63, "C154–C281": 1.6, "C155–C281": 1.61}}, {"eV_higher": 2.03, "net_spin_moment_mu_B": 0, "new_bonds_angstrom": {"C152–C281": 1.5, "C154–C281": 1.43, "O253–C281": 1.45}, "broken_bonds_angstrom": {"C154–Si170": 2.62}}, {"eV_higher": 2.18, "net_spin_moment_mu_B": 0, "new_bonds_angstrom": {"C152–C281": 1.57, "C155–C281": 1.68, "Si178–C281": 2.13, "O253–C281": 1.5}}]}}], "to_add_to_HSE06's_formation_energies_eV": {"with Si from 4H-SiC that is in equilibrium with the element C": -0.55, "with C from 4H-SiC that is in equilibrium with the element Si": 0.55}, "charges_tried_and_not_held": {"r²SCAN": {"+4": "a hole lay in the stack's own filled states, wholly or in part", "+3": "a hole lay in the stack's own filled states, wholly or in part"}}, "agreement_of_the_functionals": {"formation_energies_of_one_sign": "5 of 5"}, "run_times": ["r²SCAN relaxation in our DFT code, 41 runs (280 atoms): 40 to 594 s each on 16 vCPUs (AMD EPYC, AMD EPYC 9755, Intel Xeon, Intel Xeon 6975P-C, Intel Xeon Platinum 8375C).", "search of the defect's forms with the learned potential PET-MAD, 2 runs (280 atoms): 515 to 561 s each on 16 vCPUs (AMD EPYC).", "r²SCAN single point with a search for lower states in our DFT code, 6 runs (280 atoms): 90 to 216 s each on 16 vCPUs (AMD EPYC, Intel Xeon).", "r²SCAN rough single points on the proposed forms in our DFT code, 4 runs (280 atoms): 45 to 161 s each on 16 vCPUs (AMD EPYC, Intel Xeon).", "relaxations with a learned potential, and not DFT, 10 runs (280 atoms): 8 to 18 s each on one shared H100.", "HSE06 relaxation in our DFT code, 9 runs (280 atoms): 210 to 1,218 s each on 16 vCPUs (AMD EPYC, Intel Xeon).", "HSE06 single point with a search for lower states in our DFT code (280 atoms): 31 s on one H200.", "HSE06 single point with a search for lower states in our DFT code, 10 runs (280 atoms): 421 to 1,195 s each on 32 vCPUs (AMD EPYC, Intel Xeon).", "HISS single point with a search for lower states in our DFT code, 5 runs (280 atoms): 513 to 1,565 s each on 32 vCPUs (AMD EPYC, Intel Xeon).", "HISS single point with a search for lower states in our DFT code (280 atoms): 70 s on one H200.", "TASK single point with a search for lower states in our DFT code, 6 runs (280 atoms): 89 to 758 s each on 16 vCPUs (AMD EPYC, Intel Xeon, Intel Xeon 6975P-C).", "HSE06 relaxation in our DFT code (560 atoms): 70 s on one H200.", "HSE06 relaxation in our DFT code, 5 runs (560 atoms): 39 to 76 s each on one H100."]}